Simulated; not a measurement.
{"formula": "InSn(BF4)F2", "space_group": "C2", "property": "surface energy and band edges", "of": {"face": "(1 0 -1)", "termination": "F, with 2 F at 0.40 Å beneath it as cut"}, "method": {"name": "r²SCAN+rVV10 on a slab", "program": "dft"}, "notes": ["The cut breaks 3.0 Sn–F (2.43 Å) bonds per nm², for the two new faces together.", "The slab is bare and stoichiometric. A learned potential (PET-OMat) chose its cut and starting positions, from which r²SCAN+rVV10 relaxed it, with its middle held.", "The values leave out spin–orbit coupling.", "The remaining notes are on the crystal's structure and ground state.", "The gap of a halide in r²SCAN+rVV10 is typically 25 to 35% too narrow, by our tests."], "caution": "Some of these results are doubtful; see the notes after them.", "values": {"surface_energy_J_per_m2": null, "ionisation_energy_eV": null, "electron_affinity_eV": null}, "structure": {"cell": {"a": 6.733, "b": 13.036, "c": 5.359, "beta": 132.34}, "sites": [["In", "2a", 0, 0, 0], ["Sn", "2b", 0, 0.7475, 0.5], ["B", "2b", 0, 0.2587, 0.5], ["F", "4c", -0.0763, 0.3192, 0.2341], ["F", "4c", 0.2184, 0.6313, 0.8378], ["F", "4c", 0.2159, 0.195, 0.6059]], "relaxed_in": "r²SCAN+rVV10", "starting_structure": "a calculated one from the Alexandria database", "slab": {"atoms": 54, "thickness_A": 15.9, "surface_cell": {"a": 5.04, "b": 13.04, "gamma": 90.0}}}, "ground_state": {"method": "r²SCAN+rVV10", "program": "dft", "energy_above_hull_meV_per_atom": 79, "magnetic_order": "none"}, "notes_on_the_results": {"notes": ["More than 3.5 Å below the face, neighbouring atoms move 0.9 Å against each other as the slab relaxes, so it may no longer be a piece of this crystal. So its figures are unreliable, and none is given as a value.", "The remaining notes are on the crystal's structure and ground state.", "The crystal's relaxation moved far from the starting structure."], "on_the_method": {"known_error": "None applies, since it gives no value."}}, "run_times": {"this_property": ["The learned potential PET-OMat, first guess at the structure, which DFT may not use (9 atoms): 10 s on 4 vCPUs (AMD EPYC).", "The learned potential PET-OMat, screening and relaxations of candidate slabs, 6 runs (at most 128 atoms): from 1.9 min (1 face) to 12 min (14 faces) on 16 vCPUs (AMD EPYC), summing to 26 min.", "r²SCAN+rVV10 single point, 19 runs: from 8 s (18 atoms, 32 k-points) to 11 min (108 atoms, 30 k-points, cell with vacuum) on 16 vCPUs, summing to 32 min.", "r²SCAN+rVV10 single point, 6 runs (9 atoms): from 10 s (64 k-points) to 15 s (72 k-points) on 4 vCPUs (Intel Xeon), summing to 72 s.", "r²SCAN+rVV10 relaxation in a fixed cell, 2 runs (8 k-points, cell with vacuum): 78 s (36 atoms, 12 steps) and 3.0 min (54 atoms, 11 steps) on 16 vCPUs (Intel Xeon).", "r²SCAN+rVV10 single point with band energies (54 atoms, 8 k-points, bands at 18 k-points, cell with vacuum): 98 s on 16 vCPUs (Intel Xeon).", "r²SCAN+rVV10 single point with band energies, 2 runs (9 atoms, bands at 1 k-point): 8 s (32 k-points) and 11 s (45 k-points) on 4 vCPUs (Intel Xeon).", "HSE06 single point with band energies (9 atoms, 32 k-points, bands at 2 k-points): 14 s on 16 vCPUs (Intel Xeon).", "Together these used 17 vCPU-hours.", "These runs were for 9 cuts of its faces together."]}}